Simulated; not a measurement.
{"formula": "Tl2CaCl3F", "space_group": "Immm", "property": "band gap", "method": {"name": "HSE06, without phonons or spin–orbit coupling, but for the values that name the coupling", "program": "dft", "known_error": "In our tests on ten halides of Tl or Pb, HSE06 without spin–orbit coupling missed the measured gap by 0.3 eV on average, either way."}, "notes": ["HSE06's band edges were sought on its k-mesh, at points where the ground state's bands lie at or near their edges, and where its own levels pointed to a narrower gap. So a place that symmetry doesn't fix is usually taken from those bands, and is only rough.", "The change that spin–orbit coupling makes to the gap is from HSE06 made self-consistent with it.", "In our tests on five halides of Tl or Pb, HSE06's gap with the coupling was 0.4 to 1.0 eV narrower than the measured one.", "Coordinates of k are in the reciprocal axes of the conventional cell."], "values": {"band_gap_eV": 3.96, "gap_type": "indirect", "valence_top_at": "near k = (0, 0.5, 0)", "conduction_bottom_at": "zone-boundary point k = (0.5, 0, 0.5)", "least_direct_gap_eV": 4.03, "least_direct_gap_at": "zone-boundary point k = (0.5, 0, 0.5)", "band_gap_with_spin_orbit_eV": 3.71, "least_direct_gap_with_spin_orbit_eV": 3.78}, "structure": {"cell": {"a": 4.298, "b": 5.302, "c": 16.661}, "sites": [["Tl", "4i", 0, 0, 0.3507], ["Ca", "2a", 0, 0, 0], ["Cl", "2d", 0.5, 0, 0.5], ["Cl", "4i", 0, 0, 0.1662], ["F", "2b", 0, 0.5, 0.5]], "relaxed_in": "r²SCAN+rVV10", "starting_structure": "a calculated one from the Alexandria database"}, "ground_state": {"method": "r²SCAN+rVV10", "program": "dft", "energy_above_hull_meV_per_atom": 82, "band_gap_eV": 3.43, "band_gap_with_spin_orbit_eV": 3.16, "magnetic_order": "none"}, "run_times": {"this_property": ["HSE06 single point with band energies, 2 runs (7 atoms): 5 s (40 k-points, bands at 3 k-points) and 10 s (25 k-points, bands at 2 k-points) on 16 vCPUs.", "HSE06+SOC single point with band energies (7 atoms, 25 k-points, bands at 2 k-points): 59 s on 16 vCPUs (Intel Xeon).", "Together these used 20 vCPU-minutes."]}}